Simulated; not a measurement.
{"formula": "TaMoO4", "space_group": "I4_1md", "property": "phonon spectrum", "method": {"name": "harmonic phonons by finite displacements in r²SCAN+U", "program": "The DFT code for the forces and phonopy 4.13 for the interpolation, with our own scripts for the force constants and sums", "known_error": "In our tests of r²SCAN on magnetic insulators, mostly with a U, the highest optical frequency at Γ, without any longitudinal shift, was typically 1% from the measured one and at worst 35% (17 crystals), and the entropy, which lacks the spins' part, up to 22% too low (4)."}, "notes": ["The force constants are from frozen waves at 4 distinct wavevectors, on a superlattice that is at least 11 Å across.", "The LO–TO splitting is from Born charges and ε∞ found by perturbation theory with PBEsol+U, on the crystal as relaxed in PBEsol+U, with a U of 4.38 eV on Mo, so the longitudinal modes and the highest frequency are less sure than the rest.", "The sums over the modes are given whether or not the crystal survives to each temperature, and leave out anharmonicity, thermal expansion and the spins' part.", "An instability between the calculated wavevectors could be missed, as could a weak one to a uniform strain.", "The Debye temperature is that of a Debye spectrum with the same mean frequency, and can lie far from the usual one, which rests on the sound waves.", "The dispersion's lines are in the reciprocal axes of the conventional cell, and run from Γ up to the wave that doubles the primitive cell. A point with * is interpolated, which is least sure for the lowest branches, and can make a real mode imaginary. At ζ = 0 the longitudinal modes have their shift for that direction.", "Wavevectors q are in the reciprocal axes of the conventional cell.", "The values leave out spin–orbit coupling.", "The remaining notes are on the crystal's structure and ground state.", "The gap in r²SCAN+U may be too narrow, but a U on Mo or W can also open a gap in a crystal that is really a metal.", "r²SCAN+U can choose the wrong magnetic order, or give one to a crystal that really has none.", "A U can give moments to a compound with one d electron that really has none, as it does the metal SrVO₃, and VO₂, whose ions really pair."], "caution": "Some of these results are doubtful; see the notes after them.", "values": {"has_imaginary_modes": false, "highest_frequency_cm-1": 836, "optical_frequencies_at_gamma_cm-1": [111, 111, 123, 126, 168, 168, 174, 174, 195, 207, 225, 225, 265, 269, 305, 305, 340, 413, 421, 421, 431, 462, 466, 466, 488, 493, 493, 572, 666, 666, 673, 738, 836], "frequencies_at_zone_boundary_cm-1": {"q = (0, 0, 1)": [45, 45, 101, 101, 122, 122, 176, 176, 204, 204, 204, 204, 255, 255, 259, 259, 322, 322, 341, 341, 409, 409, 411, 411, 440, 440, 488, 488, 500, 500, 649, 649, 664, 664, 818, 818], "q = (1/2, 1/2, 0)": [59, 59, 108, 108, 151, 151, 163, 163, 206, 206, 213, 213, 235, 235, 261, 261, 286, 286, 367, 367, 384, 384, 434, 434, 455, 455, 488, 488, 497, 497, 603, 603, 721, 721, 833, 833], "q = (1/2, 0, 1/2)": [65, 76, 112, 116, 153, 156, 156, 180, 191, 197, 210, 213, 225, 240, 252, 264, 275, 298, 329, 367, 391, 417, 430, 439, 445, 459, 470, 478, 493, 498, 589, 660, 682, 723, 781, 804]}, "dispersion_cm-1": {"(ζ, 0, 0)": {"ζ = 0": [0, 0, 0, 111, 123, 126, 147, 168, 168, 174, 188, 195, 207, 225, 265, 269, 291, 305, 327, 340, 413, 421, 424, 431, 462, 466, 469, 488, 493, 549, 572, 666, 673, 738, 821, 836], "ζ = 1/2*": [31, 52, 85, 128, 131, 144, 171, 173, 178, 190, 204, 218, 221, 250, 261, 274, 288, 308, 323, 366, 388, 413, 416, 431, 449, 453, 484, 489, 495, 510, 591, 666, 667, 723, 828, 832], "ζ = 1": [45, 45, 101, 101, 122, 122, 176, 176, 204, 204, 204, 204, 255, 255, 259, 259, 322, 322, 341, 341, 409, 409, 411, 411, 440, 440, 488, 488, 500, 500, 649, 649, 664, 664, 818, 818]}, "(ζ, ζ, 0)": {"ζ = 0": [0, 0, 0, 111, 123, 126, 147, 168, 168, 174, 188, 195, 207, 225, 265, 269, 291, 305, 327, 340, 413, 421, 424, 431, 462, 466, 469, 488, 493, 549, 572, 666, 673, 738, 821, 836], "ζ = 1/4*": [53, 90, 95, 104, 125, 135, 143, 157, 173, 175, 190, 214, 233, 245, 263, 269, 292, 294, 331, 350, 401, 413, 431, 433, 456, 462, 477, 483, 496, 524, 591, 626, 706, 729, 827, 835], "ζ = 1/2": [59, 59, 108, 108, 151, 151, 163, 163, 206, 206, 213, 213, 235, 235, 261, 261, 286, 286, 367, 367, 384, 384, 434, 434, 455, 455, 488, 488, 497, 497, 603, 603, 721, 721, 833, 833]}, "(0, 0, ζ)": {"ζ = 0": [0, 0, 0, 111, 111, 123, 126, 168, 168, 174, 174, 195, 225, 225, 238, 265, 269, 305, 305, 413, 421, 421, 431, 442, 466, 466, 488, 493, 493, 521, 577, 666, 666, 673, 744, 836], "ζ = 1/2*": [58, 58, 113, 113, 135, 135, 141, 156, 174, 206, 206, 207, 210, 263, 263, 267, 288, 306, 306, 388, 424, 424, 429, 432, 438, 438, 469, 469, 491, 507, 591, 667, 680, 680, 767, 813], "ζ = 1": [45, 45, 101, 101, 122, 122, 176, 176, 204, 204, 204, 204, 255, 255, 259, 259, 322, 322, 341, 341, 409, 409, 411, 411, 440, 440, 488, 488, 500, 500, 649, 649, 664, 664, 818, 818]}}, "density_of_states": {"bin_width_cm-1": 50, "percent_of_modes": [1, 6, 10, 12, 10, 11, 4, 5, 11, 12, 2, 2, 3, 3, 4, 2, 4]}, "mean_frequency_cm-1": 357, "mean_frequency_by_element_cm-1": {"Ta": 161, "Mo": 232, "O": 437}, "debye_temperature_of_the_mean_frequency_K": 684, "widest_gap_cm-1": 23, "branch_groups": [{"branches": 30, "range_cm-1": [0, 549], "kinetic_energy_percent": {"O": 61, "Ta": 20, "Mo": 20}}, {"branches": 4, "range_cm-1": [572, 738], "kinetic_energy_percent": {"O": 97}}, {"branches": 2, "range_cm-1": [744, 836], "kinetic_energy_percent": {"O": 97}}], "zero_point_energy_meV_per_atom": 66.3, "vibrational_free_energy_meV_per_atom": {"50 K": 66, "100 K": 65, "200 K": 56, "298 K": 39, "600 K": -48, "1000 K": -218}, "vibrational_entropy_J_per_K_mol_atoms": {"50 K": 1.2, "100 K": 4.7, "200 K": 12.7, "298 K": 19.6, "600 K": 34.6, "1000 K": 46.7}, "isochoric_heat_capacity_J_per_K_mol_atoms": {"50 K": 2.8, "100 K": 7.9, "200 K": 15.2, "298 K": 19.1, "600 K": 23.1, "1000 K": 24.2}, "isochoric_specific_heat_at_298_K_J_per_g_K": 0.336, "mean_on_site_force_constant_N_per_m": {"Ta": 385, "Mo": 377, "O": 215}, "rms_displacement_along_one_axis_at_298_K_Å": {"Ta": 0.062, "Mo": 0.057, "O": 0.081}, "rms_displacement_along_one_axis_at_0_K_Å": {"Ta": 0.028, "Mo": 0.031, "O": 0.056}, "rms_displacement_by_axis_at_298_K_Å": {"Ta": {"c": 0.063, "perpendicular to c": 0.062}, "Mo": {"c": 0.057, "perpendicular to c": 0.057}, "O": {"c": 0.07, "perpendicular to c": 0.086}}}, "structure": {"cell": {"a": 6.888, "c": 5.902}, "sites": [["Ta", "4a", 0, 0, 0], ["Mo", "4a", 0, 0, 0.4732], ["O", "8b", 0, 0.2853, 0.47], ["O", "8b", 0, 0.2933, 0.9969]], "relaxed_in": "r²SCAN+U (U = 2.7 eV on Mo)", "starting_structure": "a guess, made by putting other elements into another crystal's structure, and relaxing or resizing it with learned potentials"}, "ground_state": {"method": "r²SCAN+U", "program": "dft", "energy_above_hull_meV_per_atom": 205, "magnetic_order": "ferromagnetic"}, "notes_on_the_results": {"notes": ["Those differ slightly, which adds to the error of any difference between the runs, and can by itself fail a check.", "The optical frequencies at Γ are without the shift of the longitudinal modes, which takes none above the highest.", "The zone's boundary is listed only where a wave doubles the cell. The softest mode there has 71% of its kinetic energy on Ta and 23% on Mo, and moves the atoms mostly perpendicular to c. Ta moves furthest.", "The forces are those of its calculated ferromagnetic order at 0 K.", "The remaining notes are on the crystal's structure and ground state.", "The crystal lies 205 meV per atom above another structure of this formula, one from our own calculations in space group P-42_1m.", "The gap depends on the magnetic order: on the k-points of the final runs in r²SCAN+U, an order with opposed spins at +5.3 meV per Mo has a gap about 0.4 eV wider than the given order's."]}, "run_times": {"this_property": ["r²SCAN+U single point (12 atoms, 360 k-points, spin-polarised): 36 s on 4 vCPUs (AMD EPYC).", "r²SCAN+U single point, 49 runs (spin-polarised): from 36 s (12 atoms, 360 k-points) to 2.3 min (24 atoms, 180 k-points) on 16 vCPUs, summing to 74 min.", "PBEsol+U single point (12 atoms, 4×4×4 k-mesh, spin-polarised): 6 s on 4 vCPUs (AMD EPYC).", "PBEsol+U search for the lowest filling of the orbitals, 2 runs (12 atoms, 3×3×3 k-mesh, spin-polarised, light settings): 6 to 61 s each on 4 vCPUs (AMD EPYC).", "PBEsol+U relaxation (12 atoms, 4×4×4 k-mesh, spin-polarised, 7 steps): 54 s on 4 vCPUs (AMD EPYC).", "PBEsol+U single point, 3 runs (12 atoms, spin-polarised): from 5 s (32 k-points, light settings) to 29 s (256 k-points) on 4 vCPUs (AMD EPYC), summing to 42 s.", "PBEsol+U single point with band energies, 2 runs (12 atoms, 256 k-points, spin-polarised): 23 s (bands at 20 k-points) and 44 s (bands at 51 k-points) on 4 vCPUs (AMD EPYC).", "PBEsol+U DFPT permittivity and Born charges with their ground state (12 atoms, 192 k-points, 384-point k-mesh for the field's response in a reduced basis, 640-point k-mesh for the sum of the electric susceptibility, spin-polarised): 2.2 min on 16 vCPUs (AMD EPYC).", "phonopy, phonon spectrum and thermal properties from given force constants (12 atoms): 6 s on 4 vCPUs (AMD EPYC).", "phonopy, phonon density of states from given force constants (12 atoms): 3 s on 4 vCPUs (AMD EPYC).", "phonopy, phonon dispersion from given force constants (12 atoms): 2 s on 4 vCPUs (AMD EPYC).", "Together these used 21 vCPU-hours."]}}